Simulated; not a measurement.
{"formula": "InNb3Te3", "space_group": "P2_1/m", "property": "Bader charges", "method": {"name": "r²SCAN+rVV10, with Bader's analysis of the density", "program": "our DFT code", "known_error": "In our tests on over 100 crystals, our DFT code's and VASP's mean charges of an element differed by 0.01 e in the median, and by about 0.3 e at most, in perchlorates, where our DFT code's match a calculation with all the electrons."}, "notes": ["Sites are numbered by element in the order of the structure's list, and are given only where an element's atoms differ by 0.05 e or more.", "A Bader charge is not an oxidation state: in a salt it's usually smaller, and in an alloy it also counts how the atoms share the space.", "Our own script averages the atoms' charges, and gives any maximum of the density on a bond between two like atoms of a non-metal or metalloid to those atoms.", "Electrons between the atoms, as in an electride, count as an atom's unless the density has a maximum there.", "The values leave out spin–orbit coupling."], "structure": {"cell": {"a": 9.056, "b": 4.86, "c": 9.152, "beta": 119.1}, "sites": [["In", "2e", 0.1959, 0.25, 0.3546], ["Nb", "2e", 0.3262, 0.25, 0.0558], ["Nb", "2e", 0.4642, 0.25, 0.8497], ["Nb", "2e", 0.7262, 0.25, 0.1617], ["Te", "2e", 0.0986, 0.25, 0.6987], ["Te", "2e", 0.5981, 0.25, 0.3881], ["Te", "2e", 0.8141, 0.25, 0.9066]], "relaxed_in": "r²SCAN+rVV10", "starting_structure": "a calculated one from the Open Quantum Materials Database"}, "values": {"mean_charges_e": {"In": 0.54, "Nb": 0.66, "Te": -0.84}, "charges_of_unlike_sites_e": {"Nb1": 0.71, "Nb2": 0.55, "Nb3": 0.72}, "mean_basin_volumes_Å3": {"In": 25.2, "Nb": 16.7, "Te": 33.6}}, "ground_state": {"method": "r²SCAN+rVV10", "program": "our DFT code", "energy_above_hull_meV_per_atom": 65, "magnetic_order": "none"}, "run_times": {"this_property": ["Our DFT code, r²SCAN+rVV10 single point with Bader charges (14 atoms, 240 k-points): 29 s on 16 vCPUs (AMD EPYC)."]}}